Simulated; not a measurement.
{"formula": "Fe3NiPt12", "space_group": "P4/mmm", "property": "orbital make-up of the electronic states", "method": {"name": "r²SCAN, with Löwdin's projections of the states", "program": "our DFT code", "known_error": "In our tests on 61 crystals, our DFT code and VASP agreed within 0.05 eV on a centre and 1 point on a share nine times in ten, but another choice of orbitals often changes a share by 10 to 60% of itself, and typically moves a centre by 0.1 eV, or by 0.3 for an early metal's d and 0.7 for a metal's p."}, "notes": ["Our DFT code projects the states on free atoms' orbitals, made orthogonal by Löwdin's method, and our own script averages over energy, so counts and shares are approximate.", "A shell's centre is the mean energy of the middle 80% of its filled states, over all its element's atoms, and its marks are the means around their 10% and 90% points. Its count includes its share of the bonds, so a formally empty shell has one too.", "Energies are from the Fermi level, and states are counted down to −12 eV. A shell may have gaps between its marks, so its centre is a mean and needn't be a level. Weight in a distant band can pull a mark far out, and the centre too.", "Densities of states are of both spins, and are converged to about 5%, except beside narrow peaks and in dips. Those at the Fermi level are averaged over about 0.1 eV, so beside a steep edge they take in its tail.", "The rest of the states lies in shells that aren't named, such as most elements' outer s, or in no orbital, as between the atoms. Most metals' empty p shells aren't projected on, so their neighbours' counts and shares take in part of that weight.", "These states are calculated without spin–orbit coupling, which would split Pt 5d.", "The remaining notes are on the crystal's structure and ground state.", "r²SCAN puts the magnetic metals Cr, Fe and Co too low in energy beside many of their compounds, so one that has been made can seem unstable, most of all where that element is among its competing phases.", "r²SCAN can give a metal moments that are too large, or that the real one lacks, and can choose the wrong order."], "values": {"filled_shells": {"Fe 3d": {"electrons_per_atom": 6.4, "centre_eV": -4.18, "lower_mark_eV": -6.2, "upper_mark_eV": -1.4}, "Ni 3d": {"electrons_per_atom": 8.7, "centre_eV": -1.81, "lower_mark_eV": -4.0, "upper_mark_eV": -0.4}, "Pt 5d": {"electrons_per_atom": 9.0, "centre_eV": -3.69, "lower_mark_eV": -6.3, "upper_mark_eV": -1.1}}, "states_at_the_fermi_level_per_eV_per_atom": 0.69, "mean_states_per_eV_per_atom_in_ranges_from_the_fermi_level": {"−1.5 to 0 eV": 0.99, "−0.3 to 0 eV": 0.8, "0 to 0.3 eV": 0.74, "0 to 1.5 eV": 0.83}, "shares_at_the_fermi_level_percent": {"Pt 5d": 67, "Fe 3d": 12, "Ni 3d": 11, "the rest": 11}, "states_at_the_fermi_level_per_eV_per_atom_of_its_element": {"Fe 3d": 0.42, "Ni 3d": 1.18, "Pt 5d": 0.61}}, "structure": {"cell": {"a": 3.885, "c": 15.47}, "sites": [["Fe", "1a", 0, 0, 0], ["Fe", "2g", 0, 0, 0.2545], ["Ni", "1b", 0, 0, 0.5], ["Pt", "1c", 0.5, 0.5, 0], ["Pt", "1d", 0.5, 0.5, 0.5], ["Pt", "2h", 0.5, 0.5, 0.2504], ["Pt", "4i", 0, 0.5, 0.1255], ["Pt", "4i", 0, 0.5, 0.375]], "relaxed_in": "r²SCAN", "starting_structure": "a calculated one from the Alexandria database"}, "ground_state": {"method": "r²SCAN", "program": "our DFT code", "energy_above_hull_meV_per_atom": 11, "magnetic_order": "ferromagnetic"}, "notes_on_the_results": {"notes": ["Within 1.5 eV of the Fermi level the density of states, per eV and atom and averaged over about 0.1 eV, is highest (1.39) at −1.30 eV. Within 1.5 eV of the Fermi level it is lowest (0.26) at +1.45 eV."]}, "run_times": {"this_property": ["Our DFT code, r²SCAN single point with density of states, 2 runs (16 atoms, 1,445-point k-mesh for the density of states, spin-polarised): 55 s (243 k-points) and 4.4 min (784 k-points) on 16 vCPUs."]}}